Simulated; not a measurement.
{"material": "amorphous SiO₂/largely crystalline HfO₂ with an oxide layer of 50% Li and 50% Sn, at 3.6×10¹⁴ cations/cm²", "family": "thinner and thicker dipole layers between amorphous silica and largely crystalline hafnia", "design": {"dopant": "Sn", "codopant": "Li", "share": 50, "cations": 4}, "added_cations_1e14_per_cm2": {"Li": 1.81, "Sn": 1.81}, "method": "Learned potentials made this structure. NEP89 quenched the two films, and PET-MAD relaxed them, and then, with every mass set to 25 u, melted the middle of the stack at 5000 K, held it at 3200 K for 4.5 ps, cooled it to 1400 K in 9 ps and then to 100 K, and relaxed it. r²SCAN at 500 eV (PAW, Γ point, dipole correction) then relaxed it for up to 12 steps, towards 0.12 eV/Å. Atoms tagged 0 stayed where the potentials put them, and those tagged 2 moved as one body. The undoped stacks' and crystalline oxides' values were calculated beforehand in the DFT code, with the same PAW files. A threshold shift is the vacuum step of a blank, which is the same stack with a layer of HfO₂, less this stack's. The blank's layer has as many cations as this one. What HSE06 adds to the blank is taken from a blank with eight. No cell was tested for whether bonds still join the silica to the hafnia.", "check_against_measurements": "At this dose the method failed its check. With La, Al and Y, mean shifts from the blank were 0.165 V off, where predicting no shift gives 0.166, though the three came out in the measured order. From the stack with no layer, which wasn't the check's zero, they were 0.05 V off. The measured values were interpolated or scaled from other doses, and the other elements and quantities are unchecked at this one. No measured shift was compared for Li. No measured shift was compared for Sn.", "limits": "There is no silicon channel, gate metal or fixed charge, and the layer was put at the interface by hand. The potentials have no explicit long-range electrostatics. PET-MAD's energies favour large dipoles more than r²SCAN's do, so it probably exaggerates differences between layers. The slab's free faces can set its gap. The melt's height is fixed by an assumed volume for each oxide, which the added thickness mostly repeats.", "note": "This is one small glass. Its step scatters from glass to glass by 0.6 to 1.2 V, depending on the layer, so only the mean of many is a prediction. A state's shares are as the DFT code divides it among the atoms, and another division would give other shares.", "zero_of_the_shifts": "The blank only adds HfO₂ to HfO₂, which should shift nothing, yet its vacuum step lies 0.21 ± 0.05 V from that of the stack with no layer, for an unknown cause. So the zero of these shifts is unsure by about that much, and those from the blank were mostly more negative than the measured ones.", "threshold_shift_of_all_cells_V": {"mean": -0.306, "standard_error": 0.077, "cells": 124, "mean_from_the_stack_with_no_layer": -0.094}, "r2SCAN": {"vacuum_step_hafnia_less_silica_eV": -0.796, "slab_gap_eV": 3.615, "highest_filled_state_shares": {"O": 0.95, "Si": 0.0, "Hf": 0.05, "Sn": 0.0, "Li": 0.0}, "lowest_empty_state_shares": {"O": 0.61, "Si": 0.03, "Hf": 0.08, "Sn": 0.27, "Li": 0.0}, "threshold_shift_V": -0.714, "largest_force_left_eV_per_angstrom": 0.118, "dopants": {"Li": {"effective_coordination_number": 2.79, "oxygen_bond_angstrom": 1.841, "share_of_its_oxygens_on_Si": 0.5, "share_of_its_oxygens_on_Hf": 0.83}, "Sn": {"effective_coordination_number": 5.06, "oxygen_bond_angstrom": 2.029, "share_of_its_oxygens_on_Si": 0.44, "share_of_its_oxygens_on_Hf": 0.56}}, "Si_O_Si_bridges": 40, "oxygens_on_one_Si": 16, "O_O_bonds": 0}, "structure_from_the_learned_potentials": {"cell_angstrom": [10.5, 10.5, 28.0], "elements": "O O O O O O Si O Si Si Si O O O O O Si Si Si O O O O O O Si Si Si O O O Si O O O O Si O O O O Si O O O O Si Si O O Si Si O O Si O O O O O Si Si Si Si O O O Si O O O Si O O Hf O O Hf O Hf O O O Hf O Hf O O O O Hf O Hf Hf Hf Hf O O O O O O Hf O O O Hf O Hf O O O O Hf O O Hf Hf O O O Hf O O Hf O Hf O O O Hf Hf O O O Hf Hf O O O O Hf O O O O Sn Sn Li O O Li O", "tags": "101110011011010001010010011000100001011110010000100011110011111001010101211122122221221112212111211211222111121122221212211221122111221221112221111111111", "positions_angstrom": [[8.197, 2.519, 10.261], [5.072, 6.774, 6.683], [5.877, 6.121, 10.176], [1.236, 7.809, 14.851], [0.268, 8.723, 12.601], [7.881, 7.636, 6.346], [1.552, 8.604, 6.688], [5.18, 8.596, 10.635], [4.458, 5.358, 9.894], [4.148, 9.952, 6.521], [7.817, 9.743, 11.338], [3.408, 5.936, 10.961], [2.979, 3.093, 6.59], [3.011, 2.648, 11.898], [3.766, 5.393, 8.413], [9.77, 1.144, 8.778], [4.413, 2.364, 6.822], [3.908, 9.432, 11.213], [8.202, 1.289, 9.181], [4.734, 3.828, 10.306], [1.189, 4.68, 8.172], [5.832, 3.13, 6.514], [1.241, 0.696, 12.435], [2.469, 7.542, 7.553], [9.342, 5.638, 5.625], [10.307, 4.79, 17.543], [1.616, 2.269, 12.667], [9.357, 4.074, 6.071], [6.7, 7.83, 8.537], [0.802, 9.751, 7.552], [1.148, 6.702, 9.914], [0.252, 5.694, 9.033], [4.373, 0.968, 5.973], [9.897, 6.681, 8.033], [2.63, 5.498, 6.09], [7.711, 8.134, 10.903], [3.447, 0.871, 8.975], [7.375, 1.434, 14.571], [0.627, 9.923, 10.183], [5.665, 2.191, 12.206], [9.631, 6.574, 13.803], [7.42, 2.819, 6.794], [1.883, 1.278, 8.792], [4.865, 4.389, 12.926], [0.444, 3.66, 5.983], [4.423, 2.023, 8.41], [1.805, 4.212, 6.715], [0.62, 0.262, 8.791], [4.196, 9.824, 12.746], [3.784, 10.035, 8.113], [9.432, 7.019, 6.492], [6.34, 7.835, 6.96], [2.638, 8.456, 11.094], [9.774, 4.963, 10.108], [6.384, 7.662, 10.079], [0.796, 3.723, 18.171], [8.34, 2.939, 5.385], [7.462, 1.465, 7.727], [4.601, 2.166, 14.653], [3.729, 0.369, 10.481], [4.517, 3.256, 11.79], [0.492, 7.392, 13.48], [2.149, 6.914, 11.144], [3.541, 6.37, 7.138], [8.438, 3.956, 7.469], [7.472, 0.034, 9.932], [2.795, 9.296, 5.815], [3.24, 2.821, 15.23], [5.598, 9.187, 6.396], [9.197, 10.482, 11.781], [0.24, 7.899, 5.949], [0.265, 10.083, 11.757], [7.804, 3.076, 20.596], [9.254, 5.1, 18.85], [8.095, 5.783, 14.747], [6.428, 9.743, 17.78], [7.804, 10.077, 20.597], [3.966, 1.322, 21.094], [9.174, 3.981, 16.65], [1.3, 6.571, 22.189], [7.848, 1.324, 22.554], [10.332, 6.573, 20.795], [10.331, 3.073, 20.797], [8.084, 3.074, 18.238], [2.595, 4.822, 22.565], [1.301, 3.071, 22.189], [1.07, 8.801, 17.957], [2.878, 2.222, 16.651], [6.164, 4.665, 15.396], [7.848, 4.823, 22.552], [6.555, 3.07, 22.183], [3.974, 8.557, 18.954], [9.218, 4.822, 21.081], [2.684, 10.095, 18.455], [6.407, 2.948, 13.967], [2.427, 2.744, 18.494], [0.154, 1.322, 22.61], [0.651, 6.038, 16.996], [1.975, 2.592, 14.215], [5.408, 1.321, 22.615], [6.887, 1.951, 17.255], [6.591, 6.842, 14.001], [1.301, 10.07, 22.19], [0.154, 4.823, 22.611], [2.554, 6.575, 20.608], [4.04, 7.389, 13.566], [7.253, 0.287, 16.203], [6.745, 4.589, 18.321], [5.028, 8.513, 17.17], [10.33, 10.071, 20.798], [5.905, 9.332, 15.379], [3.799, 1.224, 18.999], [5.079, 10.071, 20.802], [6.554, 6.57, 22.183], [2.595, 1.325, 22.566], [5.407, 8.32, 22.614], [9.119, 3.74, 11.463], [9.218, 1.322, 21.082], [9.028, 1.356, 18.97], [2.553, 3.076, 20.606], [7.805, 6.575, 20.596], [5.065, 5.088, 17.362], [3.78, 4.392, 18.647], [2.596, 8.324, 22.563], [3.967, 8.321, 21.092], [3.224, 9.314, 16.633], [1.93, 7.545, 16.606], [5.408, 4.821, 22.614], [7.847, 8.323, 22.551], [5.931, 6.872, 17.962], [7.894, 6.678, 18.422], [9.971, 10.126, 18.295], [0.153, 8.32, 22.611], [5.079, 3.071, 20.802], [7.998, 4.153, 13.194], [6.555, 10.07, 22.184], [9.218, 8.321, 21.081], [1.451, 6.47, 12.539], [1.144, 0.903, 18.464], [6.901, 9.813, 12.65], [5.079, 6.57, 20.8], [3.966, 4.821, 21.093], [2.553, 10.078, 20.607], [3.963, 6.73, 16.397], [9.105, 10.287, 16.578], [0.321, 3.085, 12.147], [5.621, 8.625, 13.561], [4.622, 5.741, 14.369], [4.561, 0.989, 13.192], [8.292, 6.618, 16.499], [3.551, 4.424, 15.526], [6.419, 10.499, 19.362], [8.986, 8.343, 18.925]]}, "structure_after_r2SCAN": {"cell_angstrom": [10.5, 10.5, 28.0], "elements": "O O O O O O Si O Si Si Si O O O O O Si Si Si O O O O O O Si Si Si O O O Si O O O O Si O O O O Si O O O O Si Si O O Si Si O O Si O O O O O Si Si Si Si O O O Si O O O Si O O Hf O O Hf O Hf O O O Hf O Hf O O O O Hf O Hf Hf Hf Hf O O O O O O Hf O O O Hf O Hf O O O O Hf O O Hf Hf O O O Hf O O Hf O Hf O O O Hf Hf O O O Hf Hf O O O O Hf O O O O Sn Sn Li O O Li O", "tags": "101110011011010001010010011000100001011110010000100011110011111001010101211122122221221112212111211211222111121122221212211221122111221221112221111111111", "positions_angstrom": [[8.191, 2.517, 10.256], [5.072, 6.774, 6.683], [5.892, 6.103, 10.165], [1.253, 7.767, 14.815], [0.279, 8.704, 12.579], [7.881, 7.636, 6.346], [1.552, 8.604, 6.688], [5.186, 8.586, 10.606], [4.469, 5.346, 9.888], [4.148, 9.952, 6.521], [7.825, 9.721, 11.318], [3.419, 5.921, 10.949], [2.979, 3.093, 6.59], [3.013, 2.634, 11.868], [3.766, 5.393, 8.413], [9.77, 1.144, 8.778], [4.413, 2.364, 6.822], [3.915, 9.415, 11.202], [8.202, 1.289, 9.181], [4.736, 3.813, 10.28], [1.189, 4.68, 8.172], [5.832, 3.13, 6.514], [1.249, 0.678, 12.41], [2.469, 7.542, 7.553], [9.342, 5.638, 5.625], [10.35, 4.733, 17.447], [1.622, 2.247, 12.643], [9.357, 4.074, 6.071], [6.7, 7.83, 8.537], [0.802, 9.751, 7.552], [1.158, 6.697, 9.9], [0.252, 5.694, 9.033], [4.373, 0.968, 5.973], [9.897, 6.681, 8.033], [2.63, 5.498, 6.09], [7.73, 8.111, 10.88], [3.447, 0.871, 8.975], [7.382, 1.369, 14.488], [0.628, 9.908, 10.169], [5.671, 2.163, 12.16], [9.638, 6.545, 13.752], [7.42, 2.819, 6.794], [1.883, 1.278, 8.792], [4.883, 4.374, 12.887], [0.444, 3.66, 5.983], [4.423, 2.023, 8.41], [1.805, 4.212, 6.715], [0.62, 0.262, 8.791], [4.205, 9.78, 12.737], [3.784, 10.035, 8.113], [9.432, 7.019, 6.492], [6.34, 7.835, 6.96], [2.646, 8.442, 11.065], [9.772, 4.96, 10.097], [6.39, 7.645, 10.075], [0.802, 3.615, 18.047], [8.34, 2.939, 5.385], [7.462, 1.465, 7.727], [4.614, 2.128, 14.599], [3.734, 0.355, 10.474], [4.524, 3.241, 11.765], [0.498, 7.367, 13.45], [2.163, 6.9, 11.128], [3.541, 6.37, 7.138], [8.438, 3.956, 7.469], [7.487, 0.019, 9.917], [2.795, 9.296, 5.815], [3.258, 2.779, 15.194], [5.598, 9.187, 6.396], [9.201, 10.462, 11.769], [0.24, 7.899, 5.949], [0.268, 10.067, 11.744], [7.848, 3.001, 20.534], [9.32, 5.036, 18.769], [8.136, 5.725, 14.724], [6.454, 9.729, 17.729], [7.848, 10.002, 20.535], [4.01, 1.247, 21.032], [9.199, 3.974, 16.526], [1.344, 6.496, 22.127], [7.892, 1.249, 22.492], [10.376, 6.498, 20.733], [10.375, 2.998, 20.735], [8.149, 3.014, 18.166], [2.639, 4.747, 22.503], [1.345, 2.996, 22.127], [1.102, 8.751, 17.88], [2.927, 2.151, 16.608], [6.199, 4.601, 15.361], [7.892, 4.748, 22.49], [6.599, 2.996, 22.122], [4.008, 8.479, 18.891], [9.262, 4.747, 21.019], [2.717, 10.037, 18.4], [6.427, 2.899, 13.923], [2.452, 2.681, 18.444], [0.198, 1.247, 22.548], [0.736, 5.969, 16.934], [1.98, 2.556, 14.191], [5.452, 1.246, 22.553], [6.956, 1.926, 17.153], [6.617, 6.792, 13.991], [1.345, 9.996, 22.128], [0.198, 4.748, 22.549], [2.598, 6.5, 20.546], [4.079, 7.314, 13.481], [7.288, 0.232, 16.133], [6.803, 4.526, 18.267], [5.083, 8.465, 17.134], [10.374, 9.996, 20.736], [5.941, 9.277, 15.332], [3.835, 1.158, 18.936], [5.123, 9.996, 20.74], [6.598, 6.495, 22.121], [2.639, 1.25, 22.504], [5.451, 8.245, 22.552], [9.133, 3.73, 11.452], [9.262, 1.247, 21.02], [9.058, 1.288, 18.9], [2.597, 3.001, 20.544], [7.849, 6.5, 20.534], [5.126, 5.026, 17.323], [3.826, 4.328, 18.588], [2.64, 8.249, 22.501], [4.011, 8.246, 21.03], [3.279, 9.256, 16.584], [1.982, 7.502, 16.549], [5.452, 4.746, 22.552], [7.891, 8.248, 22.489], [5.994, 6.814, 17.9], [7.95, 6.616, 18.371], [9.999, 10.062, 18.225], [0.197, 8.245, 22.549], [5.123, 2.996, 20.74], [8.019, 4.111, 13.16], [6.599, 9.995, 22.122], [9.262, 8.246, 21.019], [1.462, 6.448, 12.516], [1.178, 0.846, 18.425], [6.896, 9.774, 12.619], [5.123, 6.496, 20.738], [4.01, 4.746, 21.031], [2.597, 10.003, 20.545], [4.034, 6.679, 16.306], [9.135, 10.227, 16.506], [0.33, 3.063, 12.112], [5.636, 8.567, 13.529], [4.66, 5.703, 14.356], [4.547, 0.966, 13.138], [8.357, 6.595, 16.446], [3.565, 4.376, 15.478], [6.466, 10.453, 19.324], [9.028, 8.281, 18.862]]}, "run_times": ["melt and quench of 2 cells with the learned potential PET-MAD, 64 runs (153 atoms): 2,410 to 6,810 s each on 4 vCPUs (AMD EPYC, Intel Xeon).", "r²SCAN relaxation, 128 runs (153 atoms): 100 to 807 s each on 16 vCPUs (AMD EPYC, Intel Xeon).", "HSE06 single point, 4 runs (153 atoms): 536 to 932 s each on 16 vCPUs (AMD EPYC, Intel Xeon)."]}